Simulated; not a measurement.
{"film": "amorphous In–Ga–Zn oxide (In:Ga:Zn = 3:2:1)", "defect": "one or two trapped holes", "series": "Trapped holes in amorphous In–Ga–Zn oxide (In:Ga:Zn = 3:2:1), from site to site", "method": "Plane-wave PAW DFT in our DFT code, at the one k-point (¼, ¼, ¼) and at the film's own fixed lattice. r²SCAN found the structures, with the middle of a smooth cutoff at 330 eV in the searches and then at 540 eV. HSE06, DD-PBE0 and HISS are single points at those structures, at 510 eV. DD-PBE0 has 1/ε∞ = 0.267 of exact exchange, by the film's calculated ε∞, and HISS is a double range-separated hybrid. An even number of electrons was relaxed without spin, and then tested for a lower magnetic state in r²SCAN, but not in the hybrids. \"HSE06, relaxed\" is no single point, but has each structure converged again in HSE06. At each charge DFT relaxed starting structures about the site. Where a first round of those gave a form of the wanted sort, with an even number of electrons, a learned potential proposed more. The lowest form of that sort was taken, which needn't be the lowest in the cell. Where hops were searched, it then settled, step by step, into any lower minimum that it reaches with its charge kept, either over less than 0.2 eV or, if that minimum is no hop away, by a way no higher than its lowest hop. The film wasn't annealed about it. No atom comes or goes, and charge 0 is the perfect film. At +2 two O are bonded, as a peroxide. The first starts lay within about 3.5 Å of the chosen O, and were followed wherever they relaxed to. At +1 one hole is trapped, within 4.2 Å of the chosen O, and may lie on other atoms. A single hole counts as trapped if two atoms have at least 0.45 of its spin in r²SCAN, by Hirshfeld's moments. r²SCAN tends to spread a hole, and to distort the film too little about it. It may find none where a hybrid would, and the hybrids' single points may bind one too weakly. That, or a missed form, would make the correlation energy U too low. So a hole was also relaxed in HSE06 directly, with the metals pushed back from one O near the defect, and the spin set there. It began from r²SCAN's lowest minimum, or from the form with no hole, and r²SCAN's starts may include its result. In \"HSE06, relaxed\", levels and comparisons between sites take the lower of the two forms, unless that hole went over 4.2 Å away. Where it's over 0.1 eV the lower, those comparisons leave out the other methods' values that involve this charge, as a film's means always do. They leave out those values in every method where HSE06's hole didn't stay at the defect, and r²SCAN's lies over 0.2 eV above one that spread or went elsewhere. A formation energy has the Fermi level at the same method's conduction edge and has Kumagai and Oba's correction for a charge's images. A level (q/q′) is the Fermi level at which those charges' lowest forms tie. Unless they say otherwise, levels are counted from the same method's conduction edge in the perfect cell, with its atoms at rest, so a positive one is in the band. The valence edge is that cell's highest filled level, and a level under it means that the holes would rather be in the band. Two charges' forms may lie at different places, and what is calculated from both then includes the energy of that move. The edges are from a 2×2×2 mesh through Γ. Electrons that spread over more than a quarter of the atoms are the band's, and give no value. Atoms' charges and spins, lengths and harmonic wavenumbers are r²SCAN's, the last with all but the defect's own atoms held. A free energy adds the ideal gases, those atoms' modes and an O₂'s spin states, less the chosen O's three modes for each O of the film that those atoms include or replace, and no other change in the film's vibrations or edges. To see whether the glass itself had relaxed, each of r²SCAN's forms was undone and relaxed, which can miss a gain. A form one hop away wasn't, and may include one. It's the end of a hop that was recorded, and others may end lower. In, Ga and Zn count as bonded to O, F or N within 2.65, 2.35 and 2.5 Å, and to Cl within 0.35 more. Two anions are bonded within 2.1 Å, or 2.3 with Cl. A metal's count of O leaves out an added O₂. Its bond to O is broken or made if it passes that length by 0.15 Å on both sides. Coordinates are in Å from the middle of the defect's anions, or from the O that has most of a lone hole, as are a form's distances to the chosen site and to other forms. The film's change leaves out any atom that is added or taken out, with its bonds.", "film's_making": "The film is modelled by 8 cubic, periodic and stoichiometric cells of 174 atoms, with no surface and no hydrogen of their own. A learned potential cooled each from a melt, at 10 K/ps from 1,900 to 700 K, at no pressure. r²SCAN relaxed the cells to zero pressure, though a cube keeps a shear stress of about 1 GPa, and aged them: it put a vacancy (neutral, and +2) or a proton at each O, or a hydride beside each metal atom, relaxed, undid that and relaxed again, and kept any form that was over 0.04 eV lower with no O–O or metal–metal bond. A wider search can still find lower ones. A sputtered or ALD film isn't made so, and its structure may differ.", "known_errors": "At 30 sites of ten such defects in three compositions, r²SCAN's search was repeated with up to twice the starts and other random shakes. Of their 55 forms, 51 kept their energy within 0.05 eV. The other four differed by 0.3 to 0.5 eV (20 to 35% of r²SCAN's mean gap), two each way, so a search can miss a lower form. In cells four times as large, relaxed again in r²SCAN at the lower cutoff and with no new search, 55 formation energies moved by 0.13 eV, and 39 levels by 0.12 (root mean squares; both about 9% of that gap). Those of charged added O, of two holes and of two trapped electrons moved by up to 0.5. One lone hole spread further there. At the same structures, 16 r²SCAN levels differed in VASP by 0.04 eV, and 47 formation energies by 0.08 (root mean squares; 3 and 6% of that gap). From each method's conduction edge, 27 two-electron levels of added O, and of N, F or Cl in an O's place, lay on average 0.60 eV higher in r²SCAN than in the RPA with G₀W₀'s edge, and 0.42 higher in HSE06 (20 and 14% of G₀W₀'s gap). DD-PBE0's and HISS's differed from the RPA's by 2 and 4% of it (root mean squares).", "lab_check": "No energy or level of this defect in an amorphous film was compared with a measurement, so those and their trends with composition are unchecked. We found no sound measured energy of a peroxide of In, Ga or Zn. In crystals, the enthalpies of making Li₂O₂, SrO₂ and BaO₂ from their metals' oxides and O₂ were compared with measured ones, at 298 K and with r²SCAN's harmonic modes. HSE06's were too high by 0.29 eV for each added O (a root mean square; 49% of their size), which misses our bar of 0.2 eV, DD-PBE0's by 49%, HISS's by 41% and r²SCAN's by 27%. HSE06's changes between metals were off by 17% of the measured changes, within our bar of 50%. In crystalline β-Ga₂O₃ a spin resonance is put down to a hole that traps itself on one O, though that is disputed. r²SCAN's search found none there, which is a miss. HSE06's direct relaxation was added after that, and so doesn't count, but traps one, with its level 0.14 eV (3% of the gap) over the valence edge. HSE06's gap of amorphous InGaZnO₄ is 21% under measured ones, and DD-PBE0's and HISS's are 8 to 9% over.", "cell": {"atoms": "In36 Ga24 Zn12 O102", "side_Å": 13.07, "film's_density_g/cm³": 6.15}, "site": "cell 1, site 152, an O that was chosen for having the largest share of its cell's highest filled level in r²SCAN", "that_O_in_the_perfect_film": {"its_metals_(and_how_many_O_each_has)": "Ga at 2.01 Å (5 O), In at 2.12 Å (5 O), In at 2.12 Å (5 O), Zn at 2.15 Å (5 O)", "Bader_charge_e": -1.29, "electron's_potential_energy_over_the_mean_at_O_eV": 0.27, "atoms_within_3.5_Å_of_it_xyz": "O 0.00 0.00 0.00; Ga -1.45 -0.87 -1.10; In 1.57 -1.40 0.26; In -1.28 0.34 1.66; Zn 0.68 1.22 -1.64; O -2.38 -0.95 0.45; O -0.98 0.46 -2.43; O 2.16 -0.14 -1.58; O -0.43 -2.25 -2.02; O 0.35 -2.98 1.01; O 2.31 -0.82 2.09; O -2.07 2.32 0.98; O 1.75 2.66 -0.73; O 1.40 1.99 2.20"}, "cell's_gap_eV": {"r²SCAN": 1.32, "HSE06": 2.41, "DD-PBE0": 3.26, "HISS": 3.31, "HSE06, relaxed": 2.5}, "calculated_static_permittivity_in_the_correction": 14.0, "charges": [{"charge": "+2", "starting_structures": "48, of which 4 shared their charge with a band, or had no bond to hold it", "it_is": "a peroxide ion", "bonds": ["O–O at 1.497 Å"], "its_anions": [{"atom": "O", "its_metals_(and_how_many_O_each_has)": "Zn at 2.04 Å (4 O), In at 2.31 Å (6 O), In at 2.41 Å (6 O)", "Bader_charge_e": -0.74}, {"atom": "O", "its_metals_(and_how_many_O_each_has)": "Ga at 2.13 Å (5 O), In at 2.24 Å (5 O)", "Bader_charge_e": -0.71}], "from_the_chosen_site_Å": 1.68, "film's_change": {"furthest_move": "O by 1.12 Å", "move_over_0.5_Å": "4 O, 1 In and 1 Zn", "bonds_broken": "2 In–O, 1 Ga–O and 2 Zn–O", "bonds_made": "1 In–O and 1 Zn–O"}, "atoms_within_3.5_Å_xyz": "O 0.43 0.26 -0.55; O -0.43 -0.26 0.55; Zn -0.71 1.93 -0.83; Ga -2.40 -0.63 -0.18; In 0.84 -1.71 1.71; O -2.39 1.11 -0.84; In 2.24 1.63 -0.13; O 1.39 -2.48 -0.07; O -1.80 -2.29 -0.72; In 1.37 -0.55 -2.62; Ga -0.12 -2.87 -1.03; O 0.49 3.01 0.24; O 2.11 1.33 -2.25; O 0.85 -0.53 3.34", "its_own_atoms'_wavenumbers_cm⁻¹": [839, 439, 404, 325, 268, 215], "formation_energy_eV": {"r²SCAN": 3.06, "HSE06": 3.43, "DD-PBE0": 4.18, "HISS": 4.34, "HSE06, relaxed": 3.53}, "of_which_the_images'_correction_in_r²SCAN_eV": 0.37}, {"charge": "+1", "starting_structures": "12, of which 12 spread the hole over many atoms", "no_form_in_r²SCAN": "r²SCAN found none here.", "the_hole_as_it_relaxed_in_HSE06_directly,_with_that_method's_lengths_and_spins": {"atoms_with_at_least_0.1_of_the_hole's_spin": [{"atom": "O", "its_metals_(and_how_many_O_each_has)": "Ga at 2.01 Å (5 O), In at 2.16 Å (6 O), In at 2.18 Å (5 O)", "spin": 0.52}, {"atom": "O", "its_metals_(and_how_many_O_each_has)": "Ga at 1.83 Å (5 O), Zn at 2.01 Å (4 O), In at 2.10 Å (6 O)", "spin": 0.33, "from_the_first_Å": 2.35}], "from_the_chosen_site_Å": 0.21, "from_the_other_charges'_forms_Å": {"+2": 1.8}, "film's_change": {"furthest_move": "O by 0.22 Å"}, "formation_energy_eV": {"HSE06, relaxed": 2.17}}}], "levels_from_the_conduction_edge_eV": {"(+2/0)": {"r²SCAN": -1.53, "HSE06": -1.71, "DD-PBE0": -2.09, "HISS": -2.17, "HSE06, relaxed": -1.76}, "(+2/+1)": {"HSE06, relaxed": -1.36}, "(+1/0)": {"HSE06, relaxed": -2.17}}, "those_levels_over_the_valence_edge_eV": {"(+2/0)": {"r²SCAN": -0.21, "HSE06": 0.69, "DD-PBE0": 1.17, "HISS": 1.14, "HSE06, relaxed": 0.73}, "(+2/+1)": {"HSE06, relaxed": 1.14}, "(+1/0)": {"HSE06, relaxed": 0.33}}, "correlation_energy_U,_the_second_electron's_level_less_the_first's_eV": {"HSE06, relaxed": -0.82}, "notes": ["In r²SCAN the level (+2/0) is under the valence edge, so that charge's holes would rather be in the band."], "note_on_the_runs": "A run of rough relaxations has up to four, with the time of all and the steps of the longest.", "run_times": ["rough r²SCAN relaxations of a search, in our DFT code, 32 runs (174 atoms): 128 to 1,508 s each on 4 vCPUs (AMD EPYC, Intel Xeon).", "relaxations with a learned potential, and not DFT (174 atoms): 7 s on one shared H100.", "r²SCAN relaxation and single point, in our DFT code (174 atoms): 978 s on 8 vCPUs (Intel Xeon).", "single points in HSE06, DD-PBE0, HISS, with the search for lower states, in our DFT code (174 atoms): 60 s on one H100.", "HSE06 relaxation and single point, in our DFT code, 2 runs (174 atoms): 24 to 67 s each on one H100.", "r²SCAN force constants by finite differences, in our DFT code, 2 runs (174 atoms): 373 to 782 s each on 8 vCPUs (Intel Xeon).", "r²SCAN relaxation and single point, in our DFT code (174 atoms): 12 s on one H200.", "rough r²SCAN relaxations of a search, in our DFT code (174 atoms): 8 s on one H200.", "single points in HSE06, DD-PBE0, HISS, with the search for lower states, in our DFT code (174 atoms): 38 s on one H200.", "HSE06 relaxation and single point, in our DFT code (174 atoms): 20 s on one H200.", "single points in r²SCAN, HSE06, DD-PBE0, HISS, with the search for lower states, in our DFT code (174 atoms): 121 s on one H200.", "single points in HSE06, with the search for lower states, in our DFT code (174 atoms): 51 s on one H200."]}